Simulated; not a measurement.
{"formula": "Nb3Sb2Te5", "space_group": "I-43m", "property": "electric field gradients and quadrupole couplings", "method": {"name": "r²SCAN", "program": "dft", "known_error": "In our tests on 74 crystals, 83 quadrupole couplings of various elements lay typically 10% from the measured ones, and within 25% four times in five, though small ones can be far off."}, "notes": ["The gradients are for atoms at rest. Vzz is the tensor's principal value of largest size. A coupling is the size of eQVzz/h, for the isotope's tabulated quadrupole moment Q (Stone, IAEA, INDC(NDS)-0833, 2021). A site's number counts its element's sites in the structure's order.", "Spin–orbit coupling is left out, which can move the gradients at and beside Sb and Te. In our tests it moved some heavy elements' by next to nothing, and Bi's in Bi₂Se₃ by over half."], "caution": "The crystal's structure or ground state is in some doubt; see the notes after the results.", "values": {"sites": {"Nb": {"Vzz_1e21_V_per_m2": -6.86, "asymmetry": 0.3, "isotope": "93Nb", "quadrupole_coupling_size_MHz": 53.1, "highest_NQR_line_MHz": 8.78}, "Sb": {"Vzz_1e21_V_per_m2": 35.8, "asymmetry": 0.0, "Vzz_axis": "along ⟨111⟩ (towards a neighbouring Te)", "isotope": "121Sb", "quadrupole_coupling_size_MHz": 470, "highest_NQR_line_MHz": 141}, "Te1": {"Vzz_1e21_V_per_m2": 22.3, "asymmetry": 0.0}, "Te2": {"Vzz_1e21_V_per_m2": 16.1, "asymmetry": 0.0}}}, "structure": {"cell": {"a": 9.892}, "sites": [["Nb", "12e", 0.3429, 0, 0], ["Sb", "8c", 0.1659, 0.1659, 0.1659], ["Te", "8c", 0.3368, 0.3368, 0.3368], ["Te", "12d", 0.25, 0.5, 0]], "relaxed_in": "r²SCAN", "starting_structure": "a calculated one from the Materials Project"}, "ground_state": {"method": "r²SCAN", "program": "dft", "energy_above_hull_meV_per_atom": 6, "magnetic_order": "none"}, "notes_on_the_results": {"notes": ["Among the atoms of Sb, Vzz lies along 4 different directions.", "By Löwdin's projections, Sb's p orbital along the axis of Vzz holds 0.89 electrons, and the two across it 1.19 each on average. These counts move charge from anions to cations, so they compare only between sites with like neighbours, and to about 0.03 electron. In our tests such counts followed large changes of a gradient, but not always those of about 10%.", "The remaining notes are on the crystal's structure and ground state.", "Without spin–orbit coupling, a narrow gap in r²SCAN of a compound of Sb, Te, Hg or Tl can be too wide as well as too narrow."]}, "run_times": {"this_property": ["r²SCAN single point with electric field gradients (20 atoms, 5×5×5 k-mesh): 25 s on 4 vCPUs (AMD EPYC).", "r²SCAN single point (20 atoms, 5×5×5 k-mesh): 45 s on 4 vCPUs (AMD EPYC).", "Together these used 4.7 vCPU-minutes."]}}